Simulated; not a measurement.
{"material": "amorphous Ge₃₃Te₄₅Se₂₂", "nominal_atomic_percent": {"Ge": 33.0, "Se": 22.0, "Te": 45.0}, "how_its_cells_were_made": "A learned potential (a NEP) cooled 6 melts of about 100 atoms (starting temperature 1200 K) at 0.7 K/ps, under 0.3 GPa, and another, PET-MAD, annealed them. VASP, in r²SCAN+rVV10 without spin, then relaxed each glass's atoms and volume at 0 K. The melts were cooled under a load, which was chosen to bring six trial glasses near their measured densities. So fast a quench leaves more disorder than a real glass has, and the composition may really crystallise or unmix.", "cells": 6, "density": {"method": "The volume that VASP's r²SCAN+rVV10 gave after the learned potential's quench.", "known_error": "It was about 4% under the measured density in 32 chalcogenide glasses and films.", "g_per_cm3": 5.1}, "thermal_conductivity": {"method": "Calculated by the harmonic theory of Allen and Feldman, in r²SCAN+rVV10 without spin, by our plane-wave PAW DFT code. That relaxed each cell's atoms again at its volume, to 0.003 eV/Å, and found its force constants by perturbation theory, at 300 eV and Γ. They were interpolated to 4×4×4 wavevectors, with the long-ranged forces of the Born charges. Those forces are left out in cells 2, 3, 4 and 5, where the filled and empty levels at that k-point, which may be a defect's, lie within 0.5 eV, and the levels there are smeared by 0.05 eV. A mode's diffusivity sums its couplings to the others by the heat flux, and we gave that sum's delta function a Gaussian's standard deviation of 0.32 to 0.33 meV, which is four spacings of the lower half of the modes. The modes have Bose–Einstein statistics, and the structure is frozen at every temperature. Anharmonicity, the long free paths of sound waves, any electrons' heat and a film's interfaces are left out.", "known_error": "It usually reads low, and it failed its check on changes. For about 35 chalcogenide glasses and films at room temperature, it gave a median of about 0.75 of the measured value, and 0.6 to 1.15 for eight in ten. Most bulk selenides read about 0.7, as did Ge₂Sb₂Te₅, the best-measured film, while one laboratory's films and two Te-rich glasses mostly read high. It followed the changes among bulk Ge–Ga–Se glasses, but among like tellurides it did worse than assuming none. Other temperatures are unchecked, and many such glasses soften or crystallise below 600 K.", "numerical_tests": "In tests on about ten chalcogenide cells, another k-point moved the value at 300 K by up to 4%, and the recommended 500 eV by about 1% at most. Leaving out the Born charges' forces lowered it by 2 to 6%. VASP's force constants, with our own sum, gave 7% more in one cell. Twice the atoms moved GeSe₂'s by −1 ± 3%.", "at_300_k_w_per_m_k": 0.136, "its_standard_error_over_the_cells": 0.003, "by_cell_at_300_k_w_per_m_k": {"1": 0.149, "2": 0.128, "3": 0.135, "4": 0.14, "5": 0.136, "6": 0.127}, "thermal_diffusivity_at_300_k_mm2_per_s": 0.11, "by_temperature_w_per_m_k": {"100 K": 0.127, "150 K": 0.132, "200 K": 0.134, "250 K": 0.135, "300 K": 0.136, "400 K": 0.137, "500 K": 0.137, "600 K": 0.137}}, "minimum_thermal_conductivity": {"method": "Cahill and Pohl's formula, for comparison, with the speeds of sound from Voigt's averages of VASP's r²SCAN+rVV10 elastic constants. For those a learned potential proposed how the ions follow a strain.", "known_error": "It reads high. For about 35 chalcogenides, the value at 300 K was a median 1.3 times the measured one, and 1.1 to 2.1 for eight in ten. Such cells' Young's moduli average about 14% under the measured ones, so the speeds are probably a little low.", "longitudinal_and_transverse_speeds_km_per_s": [2.34, 1.29], "at_300_k_w_per_m_k": 0.27, "at_high_temperature_w_per_m_k": 0.27}, "thermodynamics": {"method": "Our harmonic sums over the same r²SCAN+rVV10 modes of our DFT code, at constant volume.", "known_error": "They weren't checked against measurements. They leave out anharmonicity, expansion, the glass transition and the configurational entropy.", "heat_capacity_j_per_g_k": {"100 K": 0.19, "150 K": 0.219, "200 K": 0.232, "250 K": 0.239, "300 K": 0.243, "400 K": 0.247, "500 K": 0.249, "600 K": 0.25}, "vibrational_entropy_at_300_k_j_per_k_and_mole_of_atoms": 44.7, "zero_point_energy_mev_per_atom": 22.9}, "vibrations": {"method": "Our sums over the same harmonic r²SCAN+rVV10 modes and Allen–Feldman diffusivities of our DFT code, with the cells pooled. A participation ratio is 1 where all atoms share a mode's energy equally.", "known_error": "They weren't checked against measurements. In four cells of various glasses, VASP's wavenumbers agreed within about 5 cm⁻¹ (root mean square). So small a cell describes the lowest band poorly, and overstates a localised mode's participation ratio.", "columns": ["per cent of the modes", "their mean diffusivity in mm²/s", "per cent of the conductivity at 300 K", "their mean participation ratio at Γ", "per cent of the infrared intensity at Γ, by the Born charges of cells 1 and 6"], "by_wavenumber_per_cm": {"0 to 20": [2.7, 0.473, 12.2, 0.32, 1.0], "20 to 40": [10.2, 0.273, 26.4, 0.42, 3.5], "40 to 60": [13.5, 0.192, 24.3, 0.45, 5.2], "60 to 80": [14.3, 0.14, 18.7, 0.45, 7.1], "80 to 100": [10.4, 0.088, 8.6, 0.36, 7.7], "100 to 120": [6.1, 0.054, 3.1, 0.26, 5.9], "120 to 140": [5.1, 0.034, 1.6, 0.17, 8.2], "140 to 160": [5.6, 0.024, 1.2, 0.15, 5.4], "160 to 180": [6.3, 0.018, 1.0, 0.11, 8.6], "180 to 200": [3.9, 0.011, 0.4, 0.08, 5.9], "200 to 220": [5.0, 0.016, 0.7, 0.09, 10.7], "220 to 240": [5.8, 0.016, 0.8, 0.1, 10.2], "240 to 260": [4.7, 0.015, 0.6, 0.1, 11.1], "260 to 280": [3.7, 0.011, 0.3, 0.08, 6.5], "280 to 300": [2.6, 0.007, 0.1, 0.06, 2.7], "300 to 320": [0.2, 0.002, 0.0, 0.04, 0.4]}}, "run_times": ["r²SCAN+rVV10 relaxation, perturbation theory with a field and Allen–Feldman sums in our DFT code, 2 runs (100 atoms): 1,135 to 1,162 s each on 16 vCPUs (AMD EPYC).", "r²SCAN+rVV10 relaxation, perturbation theory and Allen–Feldman sums in our DFT code, 4 runs (100 atoms): 977 to 2,906 s each on 16 vCPUs (AMD EPYC)."]}